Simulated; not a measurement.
{"formula": "Sr2Pd4Ga3Sb", "space_group": "P-4m2", "property": "relaxed structure and formation energy", "method": {"name": "r²SCAN", "program": "dft", "known_error": "On alloys and other crystals with few anions or none in our tests, it missed measured formation enthalpies by 0.05 eV per atom and volumes by 1.5% on average. Its competing phases and elements may have used any of our builds. Put on one zero, their energies agreed within 0.13 meV per atom in nine of ten, but about one magnetic run in fifty ended in another state."}, "notes": ["A learned potential took the relaxation's first steps, and DFT finished it. No distortion of lower symmetry was looked for, except any that an order of spins or orbitals brings, so the crystal may be unstable against one.", "The values with spin–orbit coupling rest on a further run, with no atom moved. All the others leave it out.", "The hull is built from a list of measured and predicted phases of these elements, in the same method. Most of those were relaxed by a learned potential and then loosely by DFT, which in a few left the potential's cell as it was.", "In our tests the cohesive energies of 22 transition metals missed by 0.4 eV per atom on average, and a compound carries its elements' errors in proportion.", "The states at the Fermi level are averaged over about 0.1 eV.", "A label such as Pd1 counts that element's sites, in the structure's order.", "Our list of phases has no other structure of this formula, so none was compared."], "values": {"formation_energy_eV_per_atom": -0.762, "energy_above_hull_meV_per_atom": 99, "cohesive_energy_eV_per_atom": 3.87, "band_gap_eV": 0.0, "states_at_fermi_level_per_eV_per_atom": 0.37, "unenhanced_sommerfeld_coefficient_mJ_per_K2_per_mol_of_atoms": 0.87, "density_g_per_cm3": 7.45, "volume_Å3_per_atom": 20.78, "magnetic_order": "none", "formation_energy_with_spin_orbit_eV_per_atom": -0.759, "band_gap_with_spin_orbit_eV": 0.0, "states_at_fermi_level_with_spin_orbit_per_eV_per_atom": 0.37, "dimensions_of_bonding": 3, "is_polar": false, "nearest_neighbours_Å": {"Pd–Ga": 2.53, "Pd–Sb": 2.66, "Sr–Pd": 3.35}, "neighbours": {"Sr": "8 Pd (4 at 3.35 and 4 at 3.41 Å), 7 Ga (4 at 3.44, 2 at 3.47 and 1 at 3.66 Å) and 2 Sb at 3.47 Å", "Pd1 and Pd2": "4 Ga at 2.54 Å, 4 Pd at 3.18 Å and 4 Sr at 3.35 Å", "Pd3": "3 Ga (1 at 2.53 and 2 at 2.66 Å), 2 Sb at 2.66 Å and 4 Sr at 3.41 Å", "Ga1": "4 Pd at 2.66 Å, 4 Sb at 3.18 Å and 4 Sr at 3.47 Å [distorted cuboctahedron]", "Ga2": "5 Pd (1 at 2.53 and 4 at 2.54 Å) and 5 Sr (4 at 3.44 and 1 at 3.66 Å)", "Sb": "4 Pd at 2.66 Å, 4 Ga at 3.18 Å and 4 Sr at 3.47 Å [distorted cuboctahedron]"}, "shortest_distances_of_other_pairs_Å": {"Ga–Ga": 3.96}, "lowest_mixture_of_other_formulas": [{"formula": "SrPd3Ga2", "space_group": "P6/mmm", "share_of_atoms": 0.3, "formation_energy_eV_per_atom": -0.812, "structure_is_from": "OQMD"}, {"formula": "SrPd6Ga4", "space_group": "P-6m2", "share_of_atoms": 0.275, "formation_energy_eV_per_atom": -0.743, "structure_is_from": "Alexandria"}, {"formula": "Sr5Sb4", "space_group": "Cmce", "share_of_atoms": 0.225, "formation_energy_eV_per_atom": -1.251, "structure_is_by_analogy": true}, {"formula": "PdGa", "space_group": "P2_13", "share_of_atoms": 0.2, "formation_energy_eV_per_atom": -0.656, "structure_is_from": "the Materials Project"}], "energy_above_that_mixture_meV_per_atom": 99}, "structure": {"cell": {"a": 4.502, "c": 10.253}, "sites": [["Sr", "2g", 0, 0.5, 0.2419], ["Pd", "1a", 0, 0, 0], ["Pd", "1b", 0.5, 0.5, 0], ["Pd", "2g", 0, 0.5, 0.6386], ["Ga", "1c", 0.5, 0.5, 0.5], ["Ga", "2g", 0, 0.5, 0.8853], ["Sb", "1d", 0, 0, 0.5]], "relaxed_in": "r²SCAN", "before_relaxation": {"source": "a calculated one from the Alexandria database", "space_group": "P-4m2", "cell": {"a": 4.561, "c": 10.251}, "sites": [["Sr", "2g", 0, 0.5, 0.2418], ["Pd", "1a", 0, 0, 0], ["Pd", "1b", 0.5, 0.5, 0], ["Pd", "2g", 0, 0.5, 0.6379], ["Ga", "1c", 0.5, 0.5, 0.5], ["Ga", "2g", 0, 0.5, 0.8852], ["Sb", "1d", 0, 0, 0.5]]}}, "notes_on_the_results": {"notes": ["The formation energy is relative to fcc Sr (ferromagnetic in r²SCAN, unlike the real metal; the moments lower that metal by about 8 meV per Sr atom), fcc Pd (ferromagnetic in r²SCAN, unlike the real metal; the moments lower that metal by about 10 meV per Pd atom), α-Ga and rhombohedral Sb.", "No lower state came from starting with parallel spins."]}, "run_times": {"relaxation_and_ground_state": ["The learned potential PET-MAD, first guess at the structure, which DFT may not use (10 atoms): 11 s on 4 vCPUs (Intel Xeon).", "r²SCAN single point, 5 runs (10 atoms): from 15 s (192 k-points, light settings) to 36 s (432 k-points) on 4 vCPUs (AMD EPYC), summing to 1.8 min.", "r²SCAN relaxation (10 atoms, 192 k-points, 4 steps): 14 s on 16 vCPUs (AMD EPYC).", "r²SCAN single point with band energies (10 atoms, 216 k-points, bands at 121 k-points): 15 s on 16 vCPUs (AMD EPYC).", "r²SCAN single point with density of states (10 atoms, 147 k-points, 1,176-point k-mesh for the density of states): 17 s on 16 vCPUs (AMD EPYC).", "r²SCAN+SOC single point with density of states (10 atoms, 147 k-points, 1,176-point k-mesh for the density of states): 45 s on 16 vCPUs (AMD EPYC).", "Together these used 32 vCPU-minutes."]}}